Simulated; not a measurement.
{"formula": "Mg2Zr5O12", "space_group": "P-1", "property": "spin–orbit splittings at the band edges", "method": {"name": "r²SCAN with spin–orbit coupling", "program": "dft", "known_error": "In our tests on 11 semiconductors with no atom heavier than tellurium, r²SCAN's split-off energies were typically 5% under the measured ones (in Carrier and Wei, arXiv:cond-mat/0403409), while its gaps are usually too narrow, and its spin splittings have had only one test against measurement (Sakano et al., arXiv:1205.3005)."}, "notes": ["The bands, and so the gap, were made self-consistent with spin–orbit coupling, with no atom moved.", "The crystal has an inversion, which with time reversal keeps every level twofold, so no band's spins are split.", "Coordinates of k are in the reciprocal axes of the conventional cell.", "The remaining notes are on the crystal's structure and ground state.", "The gap in r²SCAN is typically 20 to 30% too narrow, by our tests."], "values": {"r²SCAN_gap_without_the_coupling_eV": 4.57, "r²SCAN_gap_with_the_coupling_eV": 4.57, "valence_top_at": "near k = (−0.27, 0.4, 0.15)", "conduction_bottom_at": "Γ", "valence_spin_splitting_meV": 0, "valence_spin_splitting_coefficient_α_eV_Å": 0, "conduction_spin_splitting_meV": 0, "conduction_spin_splitting_coefficient_α_eV_Å": 0}, "structure": {"cell": {"a": 6.071, "b": 6.171, "c": 12.417, "alpha": 99.52, "beta": 99.45, "gamma": 98.89}, "sites": [["Mg", "2i", 0.0965, 0.1372, 0.4097], ["Mg", "2i", 0.3614, 0.6789, 0.9538], ["Zr", "2i", 0.1135, 0.1457, 0.9116], ["Zr", "2i", 0.1784, 0.3908, 0.6808], ["Zr", "2i", 0.2011, 0.3858, 0.1798], ["Zr", "2i", 0.3646, 0.6998, 0.4491], ["Zr", "2i", 0.4868, 0.9929, 0.7523], ["O", "2i", 0.0529, 0.413, 0.8356], ["O", "2i", 0.0727, 0.8129, 0.4594], ["O", "2i", 0.0786, 0.8197, 0.9565], ["O", "2i", 0.0868, 0.4187, 0.3397], ["O", "2i", 0.1635, 0.064, 0.7106], ["O", "2i", 0.189, 0.0531, 0.1909], ["O", "2i", 0.3136, 0.421, 0.039], ["O", "2i", 0.3278, 0.4511, 0.5473], ["O", "2i", 0.4101, 0.674, 0.7813], ["O", "2i", 0.4265, 0.6816, 0.2847], ["O", "2i", 0.4347, 0.0829, 0.4101], ["O", "2i", 0.441, 0.1098, 0.9092]], "relaxed_in": "r²SCAN", "starting_structure": "a calculated one from the Materials Project"}, "ground_state": {"method": "r²SCAN", "program": "dft", "energy_above_hull_meV_per_atom": 44, "magnetic_order": "none"}, "notes_on_the_results": {"notes": ["Without the coupling, neither edge is a threefold level that lies clear of the other bands, so no split-off energy is given."]}, "run_times": {"this_property": ["r²SCAN+SOC single point with band energies (38 atoms, 24 k-points, with a search for the band edges over many further k-points): 46 s on 16 vCPUs (AMD EPYC)."]}}